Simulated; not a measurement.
{"formula": "MgTiSiO5", "space_group": "Cc", "property": "elastic stiffness", "method": {"name": "r²SCAN, from the stresses under small strains with the atoms relaxed, at 0 K", "program": "dft", "known_error": "In our tests of r²SCAN on semiconductors and insulators without moments, the bulk modulus was typically 6% from the measured one (167 crystals), and the shear modulus 4%, mostly too high (57)."}, "notes": ["The remaining notes are on the crystal's structure and ground state.", "In a wide-gap oxide of Ti, V, Nb, Ta, Mo or W, the gap in r²SCAN is typically 0 to 15% below the measured edge of absorption, by our tests."], "caution": "Some of these results are doubtful; see the notes after them.", "structure": {"cell": {"a": 6.817, "b": 8.139, "c": 7.076, "beta": 115.12}, "sites": [["Mg", "4a", 0, 0.1771, 0], ["Ti", "4a", 0.0668, 0.5108, 0.3018], ["Si", "4a", 0.0835, 0.1583, 0.5641], ["O", "4a", 0.0221, 0.2549, 0.7336], ["O", "4a", 0.0647, 0.4149, 0.0656], ["O", "4a", 0.1728, 0.2883, 0.4447], ["O", "4a", 0.2486, 0.0078, 0.681], ["O", "4a", 0.3795, 0.447, 0.901]], "relaxed_in": "r²SCAN", "starting_structure": "a calculated one from the Alexandria database"}, "values": {"bulk_modulus_GPa": null, "shear_modulus_GPa": null, "young_modulus_GPa": null, "poisson_ratio": null, "elastically_stable": null, "elastic_constants_GPa": null, "density_g_per_cm3": 3.37}, "ground_state": {"method": "r²SCAN", "program": "dft", "energy_above_hull_meV_per_atom": 62, "magnetic_order": "none"}, "notes_on_the_results": {"notes": ["Two cells with opposite strains lie on average 0.10 meV per atom lower than they would if their stress were linear in the strain, so the stresses give no reliable elastic constants. That happens where the structure is a shallow saddle at 0 K, so that a small strain of either sign tips its atoms off their places.", "A linear fit to the stresses all the same gives, in GPa, C₁₁ = 170, C₁₂ = 84.9, C₁₃ = 64.7, C₂₂ = 303, C₂₃ = 99.1, C₃₃ = 168, C₄₄ = 72.4, C₅₅ = 90.9, C₆₆ = 79.9, C₁₅ = 40.9, C₂₅ = −7.4, C₃₅ = 11.3, C₄₆ = 6.1 (atoms relaxed under strains of about 1%, x along a and y in the plane of a and b). Hill's mean of those gives a bulk modulus of 117 GPa and a shear modulus of 70.8 GPa. These numbers may be far off, and don't count as results.", "The remaining notes are on the crystal's structure and ground state.", "The crystal's relaxation moved far from the starting structure."]}, "run_times": {"this_property": ["r²SCAN relaxation in a fixed cell for the elastic constants, 9 runs (16 atoms, 120 k-points): from 13 s (2 steps) to 59 s (7 steps) on 16 vCPUs, summing to 4.9 min."]}}